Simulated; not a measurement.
{"formula": "Ga4GeSb2Te", "space_group": "I-42m", "property": "self-trapping of a carrier as a small polaron", "of": {"carrier": "electron"}, "method": {"name": "r²SCAN+rVV10 supercell at one k-point, searched from several distortions in PBEsol, with the carrier's self-interaction avoided by taking its energy from an orbital of the distorted, neutral cell and its forces from a run with a twentieth of it", "program": "VASP 6.6.1, with our DFT code for the permittivities", "known_error": "In 34 cases in oxides and halides, of which only three were free holes, it agreed with measurement on whether a carrier traps itself."}, "notes": ["A starting distortion around a single atom was calculated for Ga, and for no other element.", "The values leave out spin–orbit coupling.", "The remaining notes are on the crystal's structure and ground state.", "The ground state's two gaps alone don't show whether spin–orbit coupling has inverted the bands.", "Without spin–orbit coupling, a narrow gap in r²SCAN+rVV10 of a compound of Sb, Te, Hg or Tl can be too wide as well as too narrow.", "With spin–orbit coupling a gap in r²SCAN+rVV10 is usually too narrow, unless the bands are inverted, so it needn't be nearer the real one than the gap without."], "structure": {"cell": {"a": 6.022, "c": 12.047}, "sites": [["Ga", "8i", 0.228, 0.228, 0.1223], ["Ge", "2a", 0, 0, 0], ["Sb", "4d", 0, 0.5, 0.25], ["Te", "2b", 0, 0, 0.5]], "relaxed_in": "r²SCAN+rVV10", "starting_structure": "a calculated one, made by putting other elements into a structure from the Materials Project or the Crystallography Open Database and relaxing it with the learned potential PET-OMat"}, "values": {"trapping_energy_eV": 0.0}, "ground_state": {"method": "r²SCAN+rVV10", "program": "our DFT code", "energy_above_hull_meV_per_atom": 5, "magnetic_order": "none"}, "notes_on_the_results": {"notes": ["The supercell has 48 atoms, and its images lie 11.3 Å apart. In that cell, at one mean-value k-point, away from Γ, VASP relaxed two starting distortions with PBEsol, in which none bound the electron, and then the likeliest of them with r²SCAN+rVV10. In r²SCAN+rVV10, at that k-point, the undistorted cell's lowest empty orbital is 60% on Ga, 14% on Sb, 13% on Ge and 12% on Te, counting only what lies within spheres about the atoms, which would miss much of it if it is s-like.", "No self-trapped electron was found. From the likeliest starting structure it spread too far to count as localised in both functionals, even when the forces that it exerts on the atoms were artificially increased. So the trapping energy is given as 0. A large polaron, wider than the cell, isn't ruled out."]}, "run_times": {"this_property": ["Our DFT code, r²SCAN single point, 2 runs (8 atoms): 8 s (75 k-points) and 9 s (200 k-points) on 4 vCPUs (Intel Xeon).", "Our DFT code, r²SCAN single point with band energies, 2 runs (8 atoms, 5×5×5 k-mesh): 10 s (bands at 7 k-points) and 20 s (bands at 70 k-points) on 4 vCPUs (Intel Xeon).", "Our DFT code, r²SCAN DFPT Γ-point phonons, permittivity and Born charges with their ground state (8 atoms, 200 k-points, further k-points of its own for the field's response): 2.4 min on 16 vCPUs (Intel Xeon)."]}}